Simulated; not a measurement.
{"series": "WO2I2* → WOI2* + O*, on the clean faces of conductors", "what_changes": "the face", "about": "These values are gathered from the members' own records, and the series may have further members that aren't given here. A pair of members is compared in the methods that have both. The methods disagree on it if two put it in opposite orders, each by more than any stated margin, and it's otherwise too close to tell if one is within that margin. Signs are counted likewise. A percentage is null where the mean size is within the margin. Agreement between methods doesn't show that they're right.", "quantities": [{"quantity": "the reaction's energy, in eV", "methods_and_checks": ["Plane-wave PAW DFT. rev-vdW-DF2 made the structures and vibrations, from starts that learned potentials proposed, and r²SCAN+rVV10, optB88-vdW and RPBE are single points on those structures. optB88-vdW is close kin to rev-vdW-DF2, so their agreement shows little, and RPBE has no dispersion, so it binds large fragments too weakly. A star marks what is adsorbed. Each fragment is alone in its cell on a clean face, where a film that grows is crowded and rough. Energies are electronic, with no zero-point energy unless they say so. Against 9 binding energies of H, O and small molecules on Ru, Rh and Ir, derived from measurements, the mean absolute error was 0.33 eV (29% of the mean size) in rev-vdW-DF2, 0.49 (43%) in r²SCAN+rVV10, 0.33 (29%) in optB88-vdW and 0.29 (25%) in RPBE. In rev-vdW-DF2, all of them were too strong. RPBE's error is mostly that of NH₃ and two alkanes, which it binds too weakly or not at all. In rev-vdW-DF2, 7 differences between them of over 0.2 eV (0.61 on average) were 25% off, and 100% had the right sign. So rev-vdW-DF2 missed our pass mark (0.2 eV and 25%, with differences under 50% off and 85% right in sign). Trends between faces are barely tested. No measured case had a halogen, a precursor or a large ligand, or was on Mo or a compound. In all 26 whole reactions that were checked against tabulated enthalpies (of metal halides, carbonyls and RuO₄), all four methods put the way from the gaseous precursor to the film too far uphill, by a mean 1.6 to 1.9 eV a molecule (47% to 57% of the mean size). Their spread doesn't show this error, and how it's shared among the steps is unknown."], "members": [{"member": "W(110)", "rev-vdW-DF2": -0.36, "r²SCAN+rVV10": -0.41, "optB88-vdW": -0.34, "RPBE": -0.3}, {"member": "tetragonal WSi₂(112)", "note": "WO2I2* moves an atom of the slab by 1.31 Å, so it doesn't simply lie on the face as that was cut. WOI2* moves an atom of the slab by 0.93 Å, so it doesn't simply lie on the face as that was cut. O* moves distant atoms of the slab by up to 0.49 Å, so its energy may include a change of the face itself.", "rev-vdW-DF2": -0.28, "r²SCAN+rVV10": -0.47, "optB88-vdW": -0.19, "RPBE": -0.1}], "agreement": {"margin": 0.05, "all methods but RPBE": {"on_each_member's_sign": {"agree": 2, "disagree": 0}, "on_each_pair's_order": {"agree": 0, "disagree": 1}}, "all methods": {"on_each_member's_sign": {"agree": 2, "disagree": 0}, "on_each_pair's_order": {"agree": 0, "disagree": 1}}, "r²SCAN+rVV10 against rev-vdW-DF2": {"on_each_member's_sign": {"agree": 2, "disagree": 0}, "on_each_pair's_order": {"agree": 0, "disagree": 1}, "mean_difference": -0.12, "mean_absolute_difference_as_percent_of_the_mean_size": 37.5, "mean_absolute_difference_in_changes_between_members_as_percent_of_their_mean_size": 175.0}, "optB88-vdW against rev-vdW-DF2": {"on_each_member's_sign": {"agree": 2, "disagree": 0}, "on_each_pair's_order": {"agree": 1, "disagree": 0}, "mean_difference": 0.055, "mean_absolute_difference_as_percent_of_the_mean_size": 17.2, "mean_absolute_difference_in_changes_between_members_as_percent_of_their_mean_size": 87.5}, "RPBE against rev-vdW-DF2": {"on_each_member's_sign": {"agree": 2, "disagree": 0}, "on_each_pair's_order": {"agree": 1, "disagree": 0}, "mean_difference": 0.12, "mean_absolute_difference_as_percent_of_the_mean_size": 37.5, "mean_absolute_difference_in_changes_between_members_as_percent_of_their_mean_size": 150.0}}}, {"quantity": "the barrier, as the rise from the reactants to the highest of them, the top and the products, in eV", "methods_and_checks": ["Plane-wave PAW DFT. rev-vdW-DF2 made the structures and vibrations, from starts that learned potentials proposed, and r²SCAN+rVV10, optB88-vdW and RPBE are single points on those structures. optB88-vdW is close kin to rev-vdW-DF2, so their agreement shows little, and RPBE has no dispersion, so it binds large fragments too weakly. A star marks what is adsorbed. Each fragment is alone in its cell on a clean face, where a film that grows is crowded and rough. Energies are electronic, with no zero-point energy unless they say so. Against 15 barriers of small molecules on Ru, Rh, Ir and NiAl, derived from measurements (three are those of functionals that match molecular beams, one of them RPBE), the mean absolute error was 0.41 eV (46% of the mean size) in rev-vdW-DF2, 0.50 (55%) in r²SCAN+rVV10, 0.35 (39%) in optB88-vdW and 0.16 (18%) in RPBE. On average rev-vdW-DF2 put the 7 from the gas 0.56 eV (77%) too low, the 5 splittings on the surface 0.29 eV (31%) too low and the 3 recombinations 0.28 eV (22%) too high. In rev-vdW-DF2, 29 differences between them of over 0.2 eV (0.87 on average) were 58% off, and 86% had the right sign. So rev-vdW-DF2 missed our pass mark (0.2 eV and 25%, with differences under 50% off and 85% right in sign). RPBE met it. Trends between faces are barely tested. No measured case had a halogen, a precursor or a large ligand, or was on Mo or a silicide. In all 26 whole reactions that were checked against tabulated enthalpies (of metal halides, carbonyls and RuO₄), all four methods put the way from the gaseous precursor to the film too far uphill, by a mean 1.6 to 1.9 eV a molecule (47% to 57% of the mean size). Their spread doesn't show this error, and how it's shared among the steps is unknown."], "members": [{"member": "W(110)", "rev-vdW-DF2": 0.65, "r²SCAN+rVV10": 0.63, "optB88-vdW": 0.65, "RPBE": 0.81}, {"member": "tetragonal WSi₂(112)", "note": "In DFT a rough band between a minimum of the reactants and one of the products showed no saddle above both, so the top is the highest minimum on it. WO2I2* moves an atom of the slab by 1.31 Å, so it doesn't simply lie on the face as that was cut. WOI2* moves an atom of the slab by 0.93 Å, so it doesn't simply lie on the face as that was cut. O* moves distant atoms of the slab by up to 0.49 Å, so its energy may include a change of the face itself. The top moves distant atoms of the slab by up to 0.54 Å, so its energy may include a change of the face itself. ", "rev-vdW-DF2": 0.43, "r²SCAN+rVV10": 0.37, "optB88-vdW": 0.42, "RPBE": 0.62}], "agreement": {"margin": 0.05, "all methods but RPBE": {"on_each_member's_sign": {"agree": 2, "disagree": 0}, "on_each_pair's_order": {"agree": 1, "disagree": 0}}, "all methods": {"on_each_member's_sign": {"agree": 2, "disagree": 0}, "on_each_pair's_order": {"agree": 1, "disagree": 0}}, "r²SCAN+rVV10 against rev-vdW-DF2": {"on_each_member's_sign": {"agree": 2, "disagree": 0}, "on_each_pair's_order": {"agree": 1, "disagree": 0}, "mean_difference": -0.04, "mean_absolute_difference_as_percent_of_the_mean_size": 7.4, "mean_absolute_difference_in_changes_between_members_as_percent_of_their_mean_size": 18.2}, "optB88-vdW against rev-vdW-DF2": {"on_each_member's_sign": {"agree": 2, "disagree": 0}, "on_each_pair's_order": {"agree": 1, "disagree": 0}, "mean_difference": -0.005, "mean_absolute_difference_as_percent_of_the_mean_size": 0.9, "mean_absolute_difference_in_changes_between_members_as_percent_of_their_mean_size": 4.5}, "RPBE against rev-vdW-DF2": {"on_each_member's_sign": {"agree": 2, "disagree": 0}, "on_each_pair's_order": {"agree": 1, "disagree": 0}, "mean_difference": 0.175, "mean_absolute_difference_as_percent_of_the_mean_size": 32.4, "mean_absolute_difference_in_changes_between_members_as_percent_of_their_mean_size": 13.6}}}]}